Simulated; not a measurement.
{"formula": "VP4O12", "space_group": "Pbcn", "property": "band gap", "method": {"name": "HSE06, without phonons or spin–orbit coupling", "program": "dft", "known_error": "In our tests on seven magnetic oxides of Ti or V, HSE06's gap was 0.9 to 2.2 eV wider than the measured one."}, "notes": ["Excitations within a partly filled d shell can absorb light far below this gap.", "Coordinates of k are in the reciprocal axes of the conventional cell.", "The remaining notes are on the crystal's structure and ground state.", "r²SCAN+U can choose the wrong magnetic order, or give one to a crystal that really has none.", "A U can give moments to a compound with one d electron that really has none, as it does the metal SrVO₃, and VO₂, whose ions really pair."], "caution": "The crystal's structure or ground state is in some doubt; see the notes after the results.", "structure": {"cell": {"a": 13.002, "b": 7.985, "c": 8.977}, "sites": [["V", "4c", 0, 0.1593, 0.25], ["P", "8d", 0.1516, 0.3198, 0.0043], ["P", "8d", 0.1452, 0.047, 0.5202], ["O", "8d", 0.0666, 0.0251, 0.6414], ["O", "8d", 0.073, 0.3033, 0.1304], ["O", "8d", 0.13, 0.4236, 0.8757], ["O", "8d", 0.1134, 0.1569, 0.3929], ["O", "8d", 0.1787, 0.1299, 0.9587], ["O", "8d", 0.2449, 0.1251, 0.5919]], "relaxed_in": "r²SCAN+U (U = 1 eV on V)", "starting_structure": "a calculated one from the Materials Project"}, "values": {"band_gap_eV": 2.94, "gap_type": "direct", "valence_top_at": "Γ", "conduction_bottom_at": "Γ", "least_direct_gap_eV": 2.94, "sizes_of_the_largest_moments_within_atomic_spheres_μB": {"V": 0.79}}, "ground_state": {"method": "r²SCAN+U", "program": "dft", "energy_above_hull_meV_per_atom": 14, "band_gap_eV": 1.31, "magnetic_order": "ferromagnetic", "kind_of_order_is_decided_in_this_method": false}, "notes_on_the_results": {"notes": ["Both edges belong to the majority spin.", "The conduction bands are as low at the zone-boundary point k = (0, 0.5, 0), to within 0.01 eV.", "The remaining notes are on the crystal's structure and ground state.", "The magnetic order is undecided, since the lowest states are too close to rank with confidence."]}, "run_times": {"this_property": ["HSE06 single point with band energies (68 atoms, 8 k-points, bands at 4 k-points, spin-polarised): 58 s on 32 vCPUs (AMD EPYC)."]}}